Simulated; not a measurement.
{"formula": "K2Mn2C12O12·2H2O", "space_group": "P2_1/c", "property": "effective masses", "method": {"name": "r²SCAN+rVV10 without spin–orbit coupling or phonons, as the bare bands' conductivity masses, averaged over each edge's carriers at 300 K", "program": "The DFT code and BoltzTraP2 26.3.1"}, "notes": ["A carrier's mass is the harmonic mean over directions.", "The distance to the next band is the least at one k-point, among the states within 0.1 eV of the edge.", "The moments are held in their order, which a real crystal may have lost at 300 K. Another order, even of nearly the same energy, can halve or double a heavy mass.", "Values are capped at 50 mₑ. A heavier mass is only rough, and the interpolation's noise can make it far too light.", "Coordinates of k are in the reciprocal axes of the conventional cell.", "The remaining notes are on the crystal's structure and ground state.", "Without a U, the gap in r²SCAN+rVV10 of a compound with moments on an open d shell can be several times too narrow.", "r²SCAN+rVV10 can choose the wrong magnetic order, or give one to a crystal that really has none."], "caution": "Some of these results are doubtful; see the notes after them.", "structure": {"cell": {"a": 8.354, "b": 10.812, "c": 9.303, "beta": 118.49}, "sites": [["K", "4e", 0.1153, 0.1746, 0.1238], ["Mn", "4e", 0.4161, 0.5967, 0.6825], ["H", "4e", 0.3724, 0.1132, 0.4796], ["H", "4e", 0.4154, 0.2522, 0.524], ["C", "4e", 0.0529, 0.5618, 0.9], ["C", "4e", 0.1162, 0.6167, 0.7872], ["C", "4e", 0.1212, 0.0108, 0.6685], ["C", "4e", 0.173, 0.5536, 0.0674], ["C", "4e", 0.2441, 0.0314, 0.8487], ["C", "4e", 0.3443, 0.6286, 0.1325], ["O", "4e", 0.0355, 0.7067, 0.7002], ["O", "4e", 0.2051, 0.522, 0.4479], ["O", "4e", 0.2473, 0.5557, 0.7873], ["O", "4e", 0.3242, 0.7346, 0.0702], ["O", "4e", 0.3733, 0.1074, 0.8873], ["O", "4e", 0.3879, 0.1744, 0.5615], ["O", "4e", 0.4938, 0.587, 0.2417]], "relaxed_in": "r²SCAN+rVV10", "starting_structure": "a measured one from the Crystallography Open Database"}, "values": {"electron_mass_mₑ": 39, "electron_masses_by_direction_mₑ": {"at 6° from the normal to the ab plane": 32, "along b": 39, "at 6° from a": 50}, "electron_density_of_states_mass_mₑ": 12, "effective_density_of_conduction_states_at_300_K_per_cm3": 1.1e+21, "conduction_bottom_at": "zone-boundary point k = (0.5, 0.5, 0)", "distance_to_the_next_conduction_band_of_its_spin_eV": 0.0, "hole_mass_mₑ": "over 50", "hole_masses_by_direction_mₑ": {"along c": "over 50", "along b": "over 50", "normal to the bc plane": "over 50"}, "hole_density_of_states_mass_mₑ": 23, "effective_density_of_valence_states_at_300_K_per_cm3": 2.8e+21, "valence_top_at": "Γ", "distance_to_the_next_valence_band_of_its_spin_eV": 0.0}, "ground_state": {"method": "r²SCAN+rVV10", "program": "dft", "energy_above_hull_meV_per_atom": 127, "magnetic_order": "antiferromagnetic"}, "notes_on_the_results": {"notes": ["Holes, whose edge lies at Γ: 79 mₑ along c, 310 along b and 750 normal to the bc plane, with a harmonic mean of 170. Their density-of-states mass, with all bands and valleys, is 23.1 mₑ. At the edge's own wavevector, the next band of its spin lies 0.04 eV lower. Among the states within 0.1 eV of the edge, that vertical distance falls to zero.", "The gap of these bands, 1.73 eV, is well under HSE06's, 3.28, so their edges may be other states than the real ones, or have other shapes.", "The interpolation failed our checks on a uniform k-mesh of 90 points, so these masses are from one of 220, with any finer points near the band edges."], "on_the_method": {"known_error": "We have no test on magnets or on bands as narrow as its electrons' and holes', whose masses depend strongly on the functional, and whose real carriers often hop as small polarons."}}, "run_times": {"this_property": ["r²SCAN+rVV10 single point with band energies, 10 runs (68 atoms, 60 k-points, spin-polarised): from 52 s (bands at 1 k-point) to 9.5 min (bands at 320 k-points) on 16 vCPUs (AMD EPYC), summing to 48 min.", "BoltzTraP2, band interpolation and Boltzmann transport, 2 runs (68 atoms, 12 bands): 3 s (134 irreducible k-points) and 4 s (37 irreducible k-points) on 4 vCPUs (AMD EPYC).", "Together these used 13 vCPU-hours."]}}